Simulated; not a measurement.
{"formula": "Cu2InAlTe4", "space_group": "I-4", "property": "point defect", "of": {"defect": "Mg on Al's site"}, "method": {"name": "r²SCAN+rVV10 supercell at one k-point, searched from several starting structures in PBEsol, corrected for its size, and set against HSE06's band edges", "program": "VASP 6.6.1, with our DFT code for the band edges and the permittivity, and pydefect 0.10.1 for the correction", "known_error": "Twenty-four acceptors' levels were 0.26 eV from measured ones on average, and mostly too deep; formation energies were 0.5 eV off for Schottky and Frenkel pairs, nearly all in halides, and a like calculation of neutral oxygen vacancies was 0.8 eV off."}, "notes": ["Charges from +1 to −1 were calculated, in a supercell of 48 atoms whose images lie 11.4 Å apart. There, at one mean-value k-point, away from Γ, VASP relaxed six defect structures with PBEsol, and then, with r²SCAN+rVV10, the best at each charge that the defect held. A relaxation stops, often at its first step in the second functional, once it is predicted to gain under 4 meV more in the first or 8 meV in the second, and that gain is counted. One that runs out of steps may have up to 50 meV left. The size correction (after Kumagai and Oba) uses a static permittivity of 11.6 to 11.9 by axis.", "Only the nearest neighbours are listed, so longer bonds may be left out.", "The remaining notes are on the crystal's structure and ground state.", "r²SCAN+rVV10 puts Cu's and Ag's filled d levels too high, so such a compound's gap is typically 0.6 to 1.1 eV too narrow, and can close.", "With spin–orbit coupling a gap in r²SCAN+rVV10 is usually too narrow, so it needn't be nearer the real one than the gap without."], "structure": {"cell": {"a": 6.106, "c": 12.182}, "sites": [["Cu", "2a", 0, 0, 0], ["Cu", "2c", 0, 0.5, 0.25], ["In", "2b", 0, 0, 0.5], ["Al", "2d", 0, 0.5, 0.75], ["Te", "8g", 0.2286, 0.2372, 0.1303]], "relaxed_in": "r²SCAN+rVV10", "starting_structure": "a calculated one, made by putting other elements into a structure from the Materials Project or the Crystallography Open Database and relaxing it with the learned potential PET-OMat"}, "values": {"host_band_gap_eV": 1.55, "stable_charges": [0, -1], "transition_levels": [{"charges": "0/-1", "above_valence_band_eV": 0.05, "below_conduction_band_eV": 1.5, "kind": "shallow acceptor"}], "formation_energy_with_fermi_level_at_valence_band_top_eV": {"0": 0.69, "-1": 0.74}, "formation_energy_with_fermi_level_in_mid_gap_eV": -0.03, "growth_for_these_energies": {"favours_the_defect": "most", "chemical_potentials_from_elements_at_0_K_eV": {"Mg": -1.97, "Al": -1.35}, "in_equilibrium_with": ["solid CuInTe₂ from the Materials Project", "solid Cu₅Te₄ from our own calculations", "solid MgTe from the Materials Project", "solid MgTe₂ from the Materials Project"]}}, "ground_state": {"method": "r²SCAN+rVV10", "program": "our DFT code", "energy_above_hull_meV_per_atom": 2, "magnetic_order": "none"}, "notes_on_the_results": {"notes": ["Aligned by the mean electrostatic potential, HSE06's valence-band top lies 0.43 eV below r²SCAN+rVV10's, and its conduction-band bottom 0.13 eV above r²SCAN+rVV10's, whose gap is 0.99 eV with the supercell's settings. These values leave out spin–orbit coupling, which narrows the ground state's gap by 0.18 eV. Unless it is said below, a deep level stays put while those edges move, so its depth changes by that edge's shift.", "The level (0/−1) is shallow: no deeper state of its hole was found by a search that began in PBEsol, and a hydrogen-like model with a calculated band mass of 0.51 free-electron masses binds it by roughly 0.051 eV.", "At a charge of −1, it has 4 Te at 2.74 Å, where Al had 4 Te at 2.64 Å.", "These energies put the crystal 2 meV per atom above its competing phases of other formulas, which is within the functional's error, so it is taken as level with them, which narrows the chemical potentials' range or fixes them.", "With the Fermi level less than 0.81 eV below the conduction-band bottom its energy is below zero, so it would form until it had pushed the Fermi level back."]}, "run_times": {"this_property": ["Our DFT code, r²SCAN single point, 2 runs (8 atoms): 8 s (4×4×4 k-mesh) and 15 s (200 k-points) on 4 vCPUs (AMD EPYC).", "Our DFT code, r²SCAN single point with band energies, 3 runs (8 atoms): from 12 s (4×4×4 k-mesh, bands at 23 k-points) to 22 s (4×4×4 k-mesh, bands at 62 k-points) on 4 vCPUs (AMD EPYC), summing to 46 s.", "Our DFT code, HSE06 single point with band energies (8 atoms, 75 k-points, bands at 2 k-points): 67 s on 16 vCPUs (AMD EPYC).", "Our DFT code, r²SCAN DFPT Γ-point phonons, permittivity and Born charges with their ground state (8 atoms, 5×5×5 k-mesh, 7×7×7 k-mesh for the density and further k-points of its own for the field's response): 89 s on 16 vCPUs (AMD EPYC).", "pydefect, finite-size charge corrections, 5 runs: 2 to 3 s each on 4 vCPUs (Intel Xeon), summing to 11 s.", "Its runs, timed or not, include those on the perfect crystal, and any on an element, but not those behind its hull of competing phases."]}}